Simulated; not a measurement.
{"formula": "Ru2As3P", "space_group": "Pm", "property": "elastic stiffness", "method": {"name": "r²SCAN, from the stresses under strains of about 1% with the atoms relaxed, at 0 K", "program": "dft", "known_error": "In our tests of r²SCAN on semiconductors and insulators without moments, the bulk modulus was typically 6% from the measured one (167 crystals), and the shear modulus 4%, mostly too high (57)."}, "notes": ["The constants are the independent ones, in Voigt's notation, with x along a and y in the plane of a and b.", "The first three moduli are a polycrystal's, as Hill's means of Reuss's and Voigt's bounds, and they give the sound speeds and the Debye temperature. The hydrostatic bulk modulus is a single crystal's, in the limit of zero pressure. The minimum conductivity is Cahill's estimate of what vibrations alone would carry in the same solid fully disordered, at high temperature, and isn't the crystal's.", "An elastically stable crystal can still have unstable vibrations."], "caution": "The crystal's structure or ground state is in some doubt; see the notes after the results.", "structure": {"cell": {"a": 5.358, "b": 2.974, "c": 6.131, "beta": 90.84}, "sites": [["Ru", "1a", 0, 0, 0], ["Ru", "1b", 0.482, 0.5, 0.4851], ["As", "1a", 0.1577, 0, 0.6285], ["As", "1a", 0.8163, 0, 0.3608], ["As", "1b", 0.6494, 0.5, 0.8681], ["P", "1b", 0.3142, 0.5, 0.1279]], "relaxed_in": "r²SCAN", "starting_structure": "a calculated one from the Open Quantum Materials Database"}, "values": {"bulk_modulus_GPa": 171, "shear_modulus_GPa": 126, "young_modulus_GPa": 303, "poisson_ratio": 0.2, "elastically_stable": true, "elastic_constants_GPa": {"C11": 344, "C12": 112, "C13": 106, "C22": 280, "C23": 43.0, "C33": 415, "C44": 83.5, "C55": 154, "C66": 156, "C15": -2.6, "C25": -1.5, "C35": -5.7, "C46": -1.0}, "density_g_per_cm3": 7.78, "hydrostatic_bulk_modulus_GPa": 168, "bulk_modulus_bounds_GPa": [168, 173], "shear_modulus_bounds_GPa": [121, 131], "universal_anisotropy_index": 0.46, "bulk_over_shear_modulus": 1.36, "young_moduli_along_x_y_z_GPa": [280, 243, 383], "linear_compressibilities_along_x_y_z_per_TPa": [1.48, 2.71, 1.75], "longitudinal_sound_speed_km_per_s": 6.59, "transverse_sound_speed_km_per_s": 4.02, "mean_sound_speed_km_per_s": 4.44, "debye_temperature_K": 521, "minimum_lattice_thermal_conductivity_W_per_m_K": 1.3}, "ground_state": {"method": "r²SCAN", "program": "dft", "energy_above_hull_meV_per_atom": 12, "magnetic_order": "none"}, "notes_on_the_results": {"notes": ["The remaining notes are on the crystal's structure and ground state.", "In r²SCAN, a gap as narrow as this crystal's is often half the real one, or less."]}, "run_times": {"this_property": ["r²SCAN relaxation in a fixed cell for the elastic constants, 8 runs (6 atoms, 500 k-points): from 18 s to 34 s (both of those: 5 steps) on 16 vCPUs (AMD EPYC), summing to 3.5 min."]}}